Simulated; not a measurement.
{"step": "H in the O vacancy + H on a nearby anion → the vacancy + H₂, in a cell of charge +2, on a path that also includes another move of the atoms", "site": "a vacancy of O", "place": "2.7 Å into the SnO from interface 1, SnO(001) under amorphous Al₂O₃", "stack": "amorphous Al₂O₃ on SnO(001)", "model": "The clean cell has 221 atoms and is 10.7 × 10.7 Å in the plane. It repeats 15 Å of SnO and 13 Å of amorphous Al₂O₃, with no vacuum. The periodic stack has 15 Å of SnO(001), at its own lattice, and 13 Å of amorphous Al₂O₃, with two abrupt interfaces and no hydrogen. The glass was melted and quenched between the crystal's faces, with springs to keep the crystal whole, on the learned potential NEP89, and then annealed on the learned potential PET-MAD, while a restraint kept the layers from polarising along the normal. This one was chosen from 8 that r²SCAN+rVV10 relaxed, by their energies, gaps, built-in fields and odd coordinations. r²SCAN+rVV10 aged it by keeping whichever of 350 local disturbances lowered it, and relaxed its atoms and its period. Every Sn keeps its four O neighbours, and the outer ones' lone pairs face the glass. Three of those bond to Al, at 2.65 to 2.96 Å, and no other bond crosses. The disorder of so small a cell leaves a built-in field of about 0.2 V/nm in the SnO, in r²SCAN+rVV10. It is one model of many possible local structures.", "method": "Plane-wave PAW DFT in our DFT code, with waves that fade out about a cutoff of 510 eV and end at 561, the one k-point (¼, ¼, ¼) and 0.01 eV of Gaussian smearing. A model of springs sketched routes for this step, with its possible partners and the sides from which they meet. A learned potential followed those, and proposed 4 routes. The meta-GGA r²SCAN took a single point at each one's top, and relaxed the ends of each, with all atoms free in a fixed lattice. It ran a climbing-image nudged elastic band of five inner images on 3 of them, and the one with about the lowest top is given, with a preference for the named bonds and for low ends. The screened hybrid HSE06 then relaxed that route's ends and band again. The values in the double range-separated hybrid HISS are single points on HSE06's structures. In this stack r²SCAN has rVV10 and HSE06 has D3(BJ), and the others have no dispersion. A charge's periodic images are removed by this study's own solution of Komsa and Pasquarello's model for layered dielectrics. In each structure that model's Gaussian charge was moved across the layers by its fitted dipole over that charge, and by 4 Å at most. The dipole was fitted again there, and that correction is the one used unless it gave a lower energy. A band edge is the bulk's in the same functional, lined up by the potential in its layer. Every functional's start, top and end were solved with a search for lower electronic states. This is one step at one site of one model, and another mechanism can be lower. The energies have no vibrations, tunnelling or temperature.", "known_errors": "Against 10 measured activation energies of H₂'s reaction with dangling bonds and of the H's loss, with zero-point terms, HSE06 was 0.35 eV off on average (16% of their size). That missed our marks, but beat predicting no change between like cases. The others' mean misses were: HISS 0.36 eV (17%), r²SCAN 0.39 eV (18%). At the Si and Ge of a channel, its barriers counted from H₂ in the gas were on average 0.33 eV too low (21%), and its energies to free an H atom 0.48 eV too high (18%). Some of the measured barriers count from H₂ dissolved in the oxide, which could move that first error by 0.1 eV (6%) either way. Those are all in Si, SiGe, SiC or SiO₂, and no other material's, passivant's or step's energy was checked. In 162 cases drawn at random, a wider search from another seed found a top over 0.1 eV lower in r²SCAN for 11, by up to 1.05 eV (65% of its barrier). In 124 cases, VASP's r²SCAN barrier on the same structures differed by 0.01 eV on average (0.9%).", "notes": ["In HSE06 the path from the end has to climb at least 0.34 eV out of a well past the top, which is more than its barrier. So no rate is given that way.", "In HSE06 the path passes a well of at least 0.34 eV, so it is more than one step, and only one of its tops was climbed.", "In r²SCAN the path from the end has to climb at least 0.44 eV out of a well past the top, which is more than its barrier. So no rate is given that way.", "In r²SCAN the path passes a well of at least 0.44 eV, so it is more than one step, and only one of its tops was climbed.", "The two paths differ in whether Sn33–O96, Sn38–O86 and Sn34–H222 change, so some of the functionals' spread may come from that.", "In HISS the top's final energy lies 0.06 eV under an end's, which stands for it."], "conventions": "The reaction energy is the end's less the start's. Each is this route's own local minimum, with the reactants or the products side by side, and their lowest form can lie well under it. Atoms keep their numbers in the clean stack, but for added ones and the site's own H, which follow those, and z runs across the layers. Each near atom is given in one periodic image, so a bond may cross the cell's edge. An IAO charge is an atom's charge in our DFT code's intrinsic atomic orbitals. This thin cell's gap is wider than the bulk's, so it can hold a carrier on atoms that it would leave in a thick layer.", "bonds_in_HSE06": {"broken": ["Sn33–O96", "Sn38–O86", "Sn43–H222", "Sn44–O174", "Sn44–O209", "Sn46–O84", "O83–H223"], "formed": ["Sn39–O87", "Sn44–O83", "Sn44–O86", "Sn48–O82", "H222–H223"]}, "reaction_energy_eV": {"r²SCAN": 0.67}, "paths": {"HSE06": {"distance_along_it_angstrom": [0.0, 1.68, 3.25, 5.43, 7.42, 9.51, 11.45], "uncorrected_energy_eV": [0.0, 0.57, 0.51, 0.35, 0.23, 0.97, 0.89], "lengths_angstrom": {"Sn33–O96": [2.2, 2.2, 2.24, 2.27, 2.3, 2.44, 2.73], "Sn34–H222": [2.13, 2.52, 3.16, 3.55, 4.29, 4.34, 4.66], "Sn37–H222": [2.51, 3.12, 3.76, 5.44, 6.42, 6.3, 5.88], "Sn38–O86": [2.16, 2.16, 2.18, 2.18, 2.18, 2.61, 2.57], "Sn39–O87": [3.71, 3.8, 3.91, 3.87, 3.81, 3.2, 2.41], "Sn43–H222": [1.97, 2.07, 2.43, 2.91, 3.65, 3.69, 3.63], "Sn44–O83": [3.77, 3.85, 4.29, 4.11, 3.93, 2.61, 2.2], "Sn44–O86": [3.46, 3.56, 3.54, 3.48, 3.44, 2.27, 2.19], "Sn44–O174": [2.19, 2.21, 2.2, 2.2, 2.21, 3.04, 3.7], "Sn44–O209": [2.21, 2.24, 2.22, 2.25, 2.25, 3.16, 3.52], "Sn44–H222": [4.28, 3.38, 2.78, 3.35, 3.56, 3.47, 2.97], "Sn46–O84": [2.34, 2.93, 3.09, 3.07, 3.05, 2.97, 2.85], "Sn48–O82": [2.67, 2.79, 2.79, 2.77, 2.79, 2.66, 2.33], "O83–H223": [0.96, 2.06, 2.43, 3.46, 3.42, 3.57], "H222–H223": [2.49, 1.35, 0.75, 0.75, 0.75, 0.75, 0.75]}}, "r²SCAN": {"distance_along_it_angstrom": [0.0, 1.94, 3.17, 5.92, 8.36, 10.5, 12.13], "uncorrected_energy_eV": [0.0, 0.66, 0.44, 0.27, 0.21, 0.86, 0.78], "lengths_angstrom": {"Sn34–H222": [2.1, 2.53, 3.01, 3.54, 4.26, 4.13, 4.63], "Sn37–H222": [2.53, 3.24, 3.68, 5.56, 6.43, 6.16, 5.84], "Sn39–O87": [3.69, 3.81, 3.88, 3.83, 3.71, 2.48, 2.36], "Sn43–H222": [1.98, 2.4, 2.45, 2.99, 3.69, 3.66, 3.65], "Sn44–O83": [3.74, 3.99, 4.22, 4.02, 3.72, 2.35, 2.23], "Sn44–O86": [3.45, 3.51, 3.53, 3.44, 3.34, 2.6, 2.21], "Sn44–O174": [2.19, 2.21, 2.21, 2.21, 2.22, 3.14, 3.7], "Sn44–O209": [2.21, 2.23, 2.21, 2.24, 2.25, 2.7, 3.38], "Sn44–H222": [4.21, 3.22, 2.8, 3.45, 3.53, 3.33, 2.95], "Sn46–O84": [2.33, 2.99, 3.07, 3.06, 3.01, 2.79, 2.77], "Sn48–O82": [2.63, 2.76, 2.79, 2.76, 2.76, 2.36, 2.3], "O83–H223": [0.97, 1.62, 2.41, 2.55, 3.44, 3.23, 3.54], "H222–H223": [2.48, 0.8, 0.75, 0.75, 0.75, 0.75, 0.75]}}}, "hydrogen's_vibrations_in_r²SCAN": {"moving_atoms_with_all_others_held": ["H222", "H223"], "harmonic_modes_per_cm": {"start": [535, 590, 704, 936, 1074, 3579], "top": [187, 226, 263, 391, 488, 4262], "end": [157, 223, 304, 392, 512, 4279]}, "note": "The top's unstable mode needs atoms that are held here, so it isn't among these, and the top's zero-point term keeps a mode too many.", "zero_point_energy_to_add_eV": {"barrier": {"H": -0.099, "D": -0.07}, "reverse_barrier": {"H": -0.003, "D": -0.002}, "reaction_energy": {"H": -0.096, "D": -0.068}}}, "electrons_in_HSE06": {"gap of SnO, eV": 0.24, "start": {"iao_charges": {"H222": -0.21, "H223": 0.37, "Sn43": 0.78, "Sn34": 0.77, "Sn37": 0.81, "Sn44": 1.02, "O83": -0.78}, "localised orbitals over the valence edge of SnO": [{"eV": 1.78, "spin": "both", "filling": 0.0, "largest_shares": {"Sn34": 0.07, "Sn37": 0.05, "Sn25": 0.04, "H222": 0.04}}]}, "top": {"iao_charges": {"H222": 0.0, "H223": 0.02, "Sn43": 0.95, "Sn34": 0.81, "Sn37": 0.83, "O83": -0.85}, "localised orbitals over the valence edge of SnO": [{"eV": 0.88, "spin": "both", "filling": 0.0, "largest_shares": {"Sn34": 0.11, "Sn37": 0.07, "Sn39": 0.05, "Sn38": 0.04}}]}, "end": {"iao_charges": {"H222": 0.04, "H223": -0.01, "Sn43": 0.96, "Sn34": 0.81, "Sn37": 0.81, "Sn44": 0.98, "O83": -0.84}, "localised orbitals over the valence edge of SnO": [{"eV": 0.69, "spin": "both", "filling": 0.0, "largest_shares": {"Sn34": 0.12, "Sn37": 0.08, "Sn44": 0.04, "Sn29": 0.03}}]}}, "ends_in_HSE06": {"start": [{"atom": "H222", "bonds_angstrom": {"Sn43": 1.966}}, {"atom": "H223", "bonds_angstrom": {"O83": 0.964}}, {"atom": "Sn43", "bonds_angstrom": {"H222": 1.966, "O94": 2.176, "O84": 2.221, "O96": 2.38}, "bond_angles_degrees": [71.3, 72.0, 77.7, 78.3, 105.6, 128.5]}, {"atom": "Sn34", "bonds_angstrom": {"O88": 2.164, "O96": 2.177, "O83": 2.4}, "bond_angles_degrees": [73.4, 78.3, 117.9]}, {"atom": "Sn37", "bonds_angstrom": {"O86": 2.066, "O84": 2.219, "O68": 2.245}, "bond_angles_degrees": [74.3, 76.9, 107.4]}, {"atom": "Sn44", "bonds_angstrom": {"O87": 2.158, "O174": 2.191, "O209": 2.211}, "bond_angles_degrees": [73.1, 93.6, 101.1]}, {"atom": "O83", "bonds_angstrom": {"H223": 0.964, "Sn39": 2.263, "Sn34": 2.4, "Sn45": 2.45}, "bond_angles_degrees": [96.8, 101.1, 109.2, 112.8, 116.2, 120.1]}], "end": [{"atom": "H222", "bonds_angstrom": {"H223": 0.749}}, {"atom": "H223", "bonds_angstrom": {"H222": 0.749}}, {"atom": "Sn43", "bonds_angstrom": {"O84": 2.114, "O94": 2.136, "O96": 2.144}, "bond_angles_degrees": [79.2, 80.1, 104.8]}, {"atom": "Sn34", "bonds_angstrom": {"O88": 2.111, "O96": 2.14, "O83": 2.202}, "bond_angles_degrees": [78.6, 80.2, 106.4]}, {"atom": "Sn37", "bonds_angstrom": {"O68": 2.134, "O86": 2.134, "O84": 2.153}, "bond_angles_degrees": [80.6, 81.7, 104.9]}, {"atom": "Sn44", "bonds_angstrom": {"O87": 2.128, "O86": 2.192, "O83": 2.197}, "bond_angles_degrees": [78.9, 79.1, 102.3]}, {"atom": "O83", "bonds_angstrom": {"Sn44": 2.197, "Sn39": 2.201, "Sn34": 2.202}, "bond_angles_degrees": [106.2, 112.4, 122.0]}]}, "near_atoms_in_HSE06_angstrom": {"start": {"H223": [-1.38, -0.49, -2.86], "H222": [-0.22, 1.56, -3.65], "Al139": [0.32, 0.96, 2.6], "O200": [-0.94, 1.94, 1.93], "Sn44": [-2.58, 0.3, -0.32], "O206": [1.99, 0.99, 1.78], "O156": [0.05, -0.78, 2.9], "O169": [2.2, -1.97, 1.5], "O83": [-0.86, -1.14, -3.34], "Sn45": [0.59, -2.7, -2.14], "O209": [-3.17, -1.16, 1.24], "Al145": [0.67, -2.52, 2.38], "Sn43": [0.77, 2.65, -2.35], "Sn41": [3.52, 0.07, -2.08], "Al104": [2.98, -0.5, 2.1], "O96": [2.29, 1.18, -3.43], "O88": [1.85, -1.52, -3.33], "O174": [-4.11, 1.27, 0.92], "Sn34": [0.88, -0.02, -4.56], "Al130": [-4.52, -0.17, 1.92], "O87": [-3.8, -0.63, -1.83], "O86": [-3.08, 1.77, -3.41], "O84": [-0.59, 4.16, -3.26], "O67": [-0.79, -3.83, -3.49], "Sn39": [-2.15, -2.57, -4.53], "O90": [-3.49, -3.5, -3.13], "O94": [2.14, 3.86, -3.52], "Sn48": [-4.87, -2.52, -1.74], "Sn46": [-1.99, -5.09, -2.11], "Sn37": [-1.99, 3.08, -4.59], "Sn47": [-4.46, 2.84, -2.28], "Sn33": [3.6, 2.54, -4.57], "Sn35": [3.41, -2.56, -4.47], "Sn38": [-4.21, -0.01, -3.87], "O68": [-3.27, 4.45, -3.35], "Sn36": [0.62, -5.29, -4.51], "O82": [4.45, -4.12, -3.36], "Sn29": [0.54, -2.54, -7.02], "Sn25": [3.36, 0.11, -7.03], "Sn31": [-4.58, 2.9, -7.01], "Sn30": [-2.03, -5.12, -7.02]}, "top, those over 0.1 Å from the start": {"H223": [0.0, 0.0, 0.0], "H222": [0.65, -0.36, -0.06], "Al139": [0.46, 0.97, 2.56], "O200": [-0.71, 2.03, 1.86], "Sn44": [-2.4, 0.33, -1.55], "O206": [2.13, 0.99, 1.78], "O156": [0.16, -0.75, 2.87], "O169": [2.34, -1.93, 1.45], "O83": [-0.93, -1.24, -3.05], "Sn45": [0.52, -2.76, -2.04], "O209": [-3.06, -1.23, 1.11], "Al145": [0.78, -2.47, 2.33], "Sn43": [0.74, 2.75, -2.05], "Sn41": [3.16, -0.05, -2.09], "Al104": [3.18, -0.48, 2.04], "O96": [1.65, 1.22, -3.26], "O88": [1.75, -1.51, -3.3], "O174": [-3.99, 1.4, 0.81], "Sn34": [0.48, -0.23, -4.39], "Al130": [-4.27, -0.1, 1.68], "O87": [-3.97, -0.73, -2.33], "O86": [-3.14, 1.65, -3.24], "O84": [-0.58, 3.7, -3.38], "O67": [-0.79, -4.04, -3.3], "Sn39": [-2.15, -2.6, -4.17], "O90": [-3.34, -3.46, -2.65], "O94": [2.06, 3.9, -3.28], "Sn48": [-4.96, -2.5, -1.65], "Sn46": [-2.27, -5.11, -1.86], "Sn37": [-2.21, 3.03, -4.54], "Sn47": [-4.73, 2.78, -2.31], "Sn33": [3.24, 2.54, -4.55], "Sn35": [3.22, -2.74, -4.46], "Sn38": [-4.83, -0.1, -4.19], "O68": [-3.4, 4.45, -3.36], "Sn36": [0.52, -5.41, -4.43], "O82": [4.59, -4.13, -3.38], "Sn29": [0.41, -2.6, -6.98], "Sn25": [3.12, 0.04, -6.99], "Sn31": [-4.83, 2.82, -7.0], "Sn30": [-2.13, -5.2, -6.99]}, "end, those over 0.1 Å from the start": {"H223": [0.48, -0.32, -0.03], "H222": [-0.19, -0.01, 0.11], "Al139": [0.44, 2.58], "O200": [-0.7, 2.08, 1.86], "Sn44": [-2.33, 0.04, -1.94], "O206": [2.11, 1.02, 1.78], "O156": [0.16, -0.72, 2.9], "O169": [2.33, -1.9, 1.47], "O83": [-0.98, -1.17, -3.18], "Sn45": [0.52, -2.83, -2.07], "O209": [-3.06, -1.18, 1.28], "Al145": [0.77, -2.44, 2.36], "Sn43": [0.81, 2.71, -2.08], "Sn41": [3.19, 0.0, -2.15], "Al104": [3.18, -0.44, 2.06], "O96": [1.64, 1.12, -3.26], "O88": [1.71, -1.62, -3.37], "O174": [-3.97, 1.51, 1.03], "Sn34": [0.54, -0.25, -4.48], "Al130": [-4.28, -0.04, 1.76], "O87": [-3.73, -1.17, -2.98], "O86": [-3.14, 1.48, -3.39], "O84": [-0.55, 3.68, -3.37], "O67": [-0.88, -4.02, -3.28], "Sn39": [-2.26, -2.6, -4.26], "O90": [-3.58, -3.87, -2.94], "O94": [2.15, 3.83, -3.32], "Sn48": [-5.04, -2.59, -1.93], "Sn46": [-2.24, -5.24, -1.94], "Sn37": [-2.13, 2.91, -4.61], "Sn47": [-4.62, 2.71, -2.29], "Sn33": [3.44, 2.68, -4.6], "Sn35": [3.18, -2.72, -4.53], "Sn38": [-4.89, -0.06, -4.47], "O68": [-3.3, 4.23, -3.42], "Sn36": [0.48, -5.43, -4.44], "O82": [4.47, -4.01, -3.31], "Sn29": [0.42, -2.65, -7.0], "Sn25": [3.15, 0.04, -7.01], "Sn31": [-4.76, 2.8, -7.01], "Sn30": [-2.11, -5.28, -7.0]}}, "other_routes_in_r²SCAN": ["Its top lies 0.33 eV over the given one's.", "Its top lies 1.19 eV over the given one's."], "run_times": ["r²SCAN relaxation in our DFT code (221 atoms): 80 s on 16 vCPUs (AMD EPYC).", "r²SCAN single point with a search for lower states in our DFT code, 4 runs (221 to 222 atoms): 106 to 323 s each on 16 vCPUs (AMD EPYC, AMD EPYC 9755, Intel Xeon Platinum 8488C).", "sketches of the reaction's routes from a model of springs: 4 s on 2 vCPUs (AMD EPYC).", "searches for saddles and their ends with a learned potential, and not DFT (222 atoms): 91 s on one shared H100.", "r²SCAN single point in our DFT code, 4 runs (222 atoms): 39 to 58 s each on 16 vCPUs (AMD EPYC, Intel Xeon).", "r²SCAN relaxation of a reaction's end in our DFT code, 8 runs (222 atoms): 165 to 730 s each on 16 vCPUs (AMD EPYC, Intel Xeon).", "r²SCAN elastic band in our DFT code, 3 runs (222 atoms): 1,803 to 6,357 s each on 16 vCPUs (AMD EPYC, Intel Xeon).", "HSE06 relaxation in our DFT code (221 atoms): 338 s on 16 vCPUs (AMD EPYC).", "HSE06 single point with a search for lower states in our DFT code (221 atoms): 36 s on one H200.", "HSE06 relaxation of a reaction's end in our DFT code, 2 runs (222 atoms): 703 to 715 s each on 16 vCPUs (Intel Xeon, Intel Xeon 6975P-C).", "HSE06 elastic band in our DFT code (222 atoms): 3,614 s on 32 vCPUs (AMD EPYC).", "HSE06 single point with a search for lower states in our DFT code, 3 runs (222 atoms): 684 to 734 s each on 32 vCPUs (AMD EPYC, Intel Xeon).", "HISS single point with a search for lower states in our DFT code, 3 runs (222 atoms): 869 to 2,064 s each on 32 vCPUs (AMD EPYC, Intel Xeon).", "HISS single point with a search for lower states in our DFT code (221 atoms): 60 s on one H200.", "r²SCAN displacements of hydrogen in our DFT code, 3 runs (222 atoms): 510 to 644 s each on 16 vCPUs (AMD EPYC 9755, Intel Xeon)."]}